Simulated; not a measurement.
{"formula": "LuAu2In", "space_group": "Fm-3m", "property": "plasma frequency and Fermi velocity", "method": {"name": "r²SCAN", "program": "The DFT code and BoltzTraP2 26.3.1", "known_error": "In our tests on 28 metals, its plasma frequencies missed the measured ones by 13% in the median and were mostly too high, most of all in the magnets Fe and FeSn, at 1.7 and 2.6 times the measured."}, "notes": ["BoltzTraP2 interpolated the bands from 220 irreducible k-points. The sums over the Fermi surface are at 300 K, without spin–orbit coupling. The plasma frequency is Drude's, unscreened. All electrons are taken to have one mean free path λ, which isn't calculated. Correlations that make electrons heavier are left out."], "structure": {"cell": {"a": 6.863}, "sites": [["Lu", "4a", 0, 0, 0], ["Au", "8c", 0.25, 0.25, 0.25], ["In", "4b", 0.5, 0.5, 0.5]], "relaxed_in": "r²SCAN", "starting_structure": "a measured one from the Crystallography Open Database"}, "values": {"plasma_frequency_eV": 6.96, "rms_fermi_velocity_1e5_m_per_s": 9.77, "resistivity_times_mean_free_path_1e-16_ohm_m2": 10.8}, "ground_state": {"method": "r²SCAN", "program": "dft", "energy_above_hull_meV_per_atom": 10, "magnetic_order": "none"}, "notes_on_the_results": {"notes": ["On their own k-mesh, these sums have 0.39 states per eV and atom at the Fermi level."]}, "run_times": {"this_property": ["r²SCAN single point with band energies, 5 runs (4 atoms, 8×8×8 k-mesh): from 8 s (bands at 45 k-points) to 17 s (bands at 320 k-points) on 4 vCPUs (AMD EPYC), summing to 61 s.", "BoltzTraP2, band interpolation and Boltzmann transport, 3 runs (4 atoms, 4 bands): from 8 s (45 irreducible k-points) to 12 s (220 irreducible k-points) on 4 vCPUs (Intel Xeon), summing to 28 s.", "Together these used 5.9 vCPU-minutes."]}}